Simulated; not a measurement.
{"formula": "AgHfGe2O7", "space_group": "C2", "property": "electric field gradients and quadrupole couplings", "method": {"name": "r²SCAN", "program": "dft", "known_error": "In our tests on 74 crystals, none a known magnet or with a U, 83 quadrupole couplings lay typically 10% from the measured ones, but small ones can be far off, and in four salts with nearly degenerate d orbitals Fe's Mössbauer splittings were mostly 1.6 to 3 times too large."}, "notes": ["The gradients are for atoms at rest. Vzz is the tensor's principal value of largest size. A coupling is the size of eQVzz/h, for the isotope's tabulated quadrupole moment Q (Stone, IAEA, INDC(NDS)-0833, 2021). A site's number counts its element's sites in the structure's order.", "Spin–orbit coupling is left out, which can move the gradients at and beside Hf. In our tests it moved some heavy elements' by next to nothing, and Bi's in Bi₂Se₃ by over half.", "The gradients are those of the magnetic state, whose order, uneven filling of the orbitals or slight distortion can give a site a gradient or an asymmetry that the structure's symmetry forbids. Where it makes a site's atoms differ, the largest is given. An NQR line leaves out the hyperfine field of that order, which would split it.", "The remaining notes are on the crystal's structure and ground state.", "r²SCAN can choose the wrong magnetic order, or give one to a crystal that really has none."], "caution": "Some of these results are doubtful; see the notes after them.", "values": {"sites": {"Ag": {"Vzz_1e21_V_per_m2": -11.7, "asymmetry": 0.15}, "Hf": {"Vzz_1e21_V_per_m2": 14.6, "asymmetry": 0.23, "isotope": "177Hf", "quadrupole_coupling_size_MHz": 1189, "highest_NQR_line_MHz": 253}, "Ge": {"Vzz_1e21_V_per_m2": 3.4, "asymmetry": 0.48, "isotope": "73Ge", "quadrupole_coupling_size_MHz": 16.1, "highest_NQR_line_MHz": 2.64}, "O1": {"Vzz_1e21_V_per_m2": 11.2, "asymmetry": 0.55, "Vzz_axis": "at 23° to its shortest bond (to Ge)", "isotope": "17O", "quadrupole_coupling_size_MHz": 6.96, "highest_NQR_line_MHz": 1.98}, "O2": {"Vzz_1e21_V_per_m2": 9.65, "asymmetry": 0.79, "Vzz_axis": "at 16° to its shortest bond (to Ge)", "isotope": "17O", "quadrupole_coupling_size_MHz": 5.97, "highest_NQR_line_MHz": 1.64}, "O3": {"Vzz_1e21_V_per_m2": 9.01, "asymmetry": 0.19, "Vzz_axis": "towards a neighbouring Ge", "isotope": "17O", "quadrupole_coupling_size_MHz": 5.58, "highest_NQR_line_MHz": 1.66}, "O4": {"Vzz_1e21_V_per_m2": -8.9, "asymmetry": 0.81, "Vzz_axis": "at 89° to its shortest bond (to Ge)", "isotope": "17O", "quadrupole_coupling_size_MHz": 5.51, "highest_NQR_line_MHz": 1.5}}}, "structure": {"cell": {"a": 6.938, "b": 8.704, "c": 4.951, "beta": 103.75}, "sites": [["Ag", "2a", 0, 0, 0], ["Hf", "2a", 0, 0.6175, 0], ["Ge", "4c", 0.2094, 0.2885, 0.4142], ["O", "2b", 0, 0.2089, 0.5], ["O", "4c", 0.107, 0.8026, 0.2749], ["O", "4c", 0.164, 0.4654, 0.2548], ["O", "4c", 0.2449, 0.6479, 0.8193]], "relaxed_in": "r²SCAN", "starting_structure": "a calculated one from the Open Quantum Materials Database"}, "ground_state": {"method": "r²SCAN", "program": "dft", "energy_above_hull_meV_per_atom": 65, "magnetic_order": "antiferromagnetic"}, "notes_on_the_results": {"notes": ["By Löwdin's projections, O1's p orbital along the axis of Vzz holds 1.50 electrons, and the two across it 1.80 each on average; O2's p orbital along the axis of Vzz holds 1.55 electrons, and the two across it 1.76 each on average; O3's p orbital along the axis of Vzz holds 1.54 electrons, and the two across it 1.76 each on average. These counts move charge from anions to cations, so they compare only between sites with like neighbours, and to about 0.03 electron. In our tests such counts followed large changes of a gradient, but not always those of about 10%.", "Where the asymmetry is near 1, Vzz's sign and axis say little.", "The remaining notes are on the crystal's structure and ground state.", "Without a U, the gap in r²SCAN of a compound with moments on an open d shell can be several times too narrow."]}, "run_times": {"this_property": ["r²SCAN single point with electric field gradients (22 atoms, 144 k-points, spin-polarised): 35 s on 16 vCPUs (AMD EPYC).", "r²SCAN single point (22 atoms, 144 k-points, spin-polarised): 44 s on 16 vCPUs (AMD EPYC).", "Together these used 21 vCPU-minutes."]}}